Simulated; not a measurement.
{"formula": "Hf2MnZn6", "space_group": "P-3m1", "property": "relaxed structure and formation energy", "method": {"name": "r²SCAN", "program": "dft", "known_error": "On magnetic metals in our tests, it missed measured formation enthalpies by 0.08 eV per atom and volumes by 2% on average. Its competing phases and elements may have used any of our builds. Put on one zero, their energies agreed within 0.13 meV per atom in nine of ten, but about one magnetic run in fifty ended in another state."}, "notes": ["A learned potential took the relaxation's first steps, and DFT finished it. No distortion of lower symmetry was looked for, except any that an order of spins or orbitals brings, so the crystal may be unstable against one.", "The values with spin–orbit coupling rest on a further run, with no atom moved and the spins started along c. All the others leave it out.", "The hull is built from a list of measured and predicted phases of these elements, in the same method. Most of those were relaxed by a learned potential and then loosely by DFT, which in a few left the potential's cell as it was.", "In our tests the cohesive energies of 22 transition metals missed by 0.4 eV per atom on average, and a compound carries its elements' errors in proportion.", "The states at the Fermi level are averaged over about 0.1 eV.", "The formation energy is relative to hcp Hf, antiferromagnetic δ-Mn (lower in r²SCAN than its usual form) and hcp Zn.", "Our list of phases has no other structure of this formula, so none was compared.", "A non-collinear magnetic order, of which none was calculated, may be lower.", "r²SCAN can give a metal moments that are too large, or that the real one lacks, and can choose the wrong order."], "caution": "Some of these results are doubtful; see the notes after them.", "values": {"formation_energy_eV_per_atom": -0.181, "energy_above_hull_meV_per_atom": 47, "cohesive_energy_eV_per_atom": 2.93, "band_gap_eV": 0.0, "states_at_fermi_level_per_eV_per_atom": 0.53, "unenhanced_sommerfeld_coefficient_mJ_per_K2_per_mol_of_atoms": 1.24, "density_g_per_cm3": 9.46, "volume_Å3_per_atom": 15.69, "magnetic_order": "antiferromagnetic", "kind_of_order_is_decided_in_this_method": true, "net_moment_μB_per_formula_unit": 0.0, "formation_energy_with_spin_orbit_eV_per_atom": -0.18, "band_gap_with_spin_orbit_eV": 0.0, "states_at_fermi_level_with_spin_orbit_per_eV_per_atom": 0.53, "dimensions_of_bonding": 3, "is_polar": false, "nearest_neighbours_Å": {"Mn–Zn": 2.49, "Hf–Zn": 2.93}, "neighbours": {"Hf": "12 Zn (6 at 2.93, 3 at 2.95 and 3 at 3.34 Å), 3 Mn at 3.21 Å and 3 Hf at 3.44 Å", "Mn": "6 Zn at 2.49 Å and 6 Hf at 3.21 Å [icosahedron]", "Zn": "1 Mn at 2.49 Å, 6 Zn (4 at 2.52 and 2 at 2.89 Å) and 4 Hf (2 at 2.93, 1 at 2.95 and 1 at 3.34 Å)"}, "lowest_mixture_of_other_formulas": [{"formula": "HfZn2", "space_group": "Fd-3m", "share_of_atoms": 0.485, "formation_energy_eV_per_atom": -0.288, "structure_is_from": "the Materials Project"}, {"formula": "Hf6Zn23", "space_group": "Fm-3m", "share_of_atoms": 0.293, "formation_energy_eV_per_atom": -0.219, "structure_is_from": "Alexandria"}, {"formula": "MnZn", "space_group": "Pm-3m", "share_of_atoms": 0.222, "formation_energy_eV_per_atom": -0.111, "structure_is_from": "the Materials Project"}], "energy_above_that_mixture_meV_per_atom": 47}, "structure": {"cell": {"a": 5.41, "c": 5.572}, "sites": [["Hf", "2d", "1/3", "2/3", 0.1297], ["Mn", "1a", 0, 0, 0], ["Zn", "6i", 0.1782, 0.8218, 0.6692]], "relaxed_in": "r²SCAN", "before_relaxation": {"source": "a calculated one from the Alexandria database", "space_group": "P-3m1", "cell": {"a": 5.356, "c": 5.791}, "sites": [["Hf", "2d", "1/3", "2/3", 0.1166], ["Mn", "1a", 0, 0, 0], ["Zn", "6i", 0.1743, 0.8257, 0.672]]}}, "notes_on_the_results": {"notes": ["In its magnetic order, a distortion strains the crystal by up to 0.5% and shifts atoms by up to 0.01 Å, which is averaged out in the structure that is given."]}, "run_times": {"relaxation_and_ground_state": ["The learned potential PET-OMat, first guess at the structure, which DFT may not use (9 atoms): 7 s on 4 vCPUs (AMD EPYC).", "r²SCAN single point, 2 runs (9 atoms, spin-polarised): 20 s (100 k-points) and 51 s (448 k-points, light settings) on 4 vCPUs (AMD EPYC).", "r²SCAN relaxation, 2 runs (spin-polarised, 6 steps): 15 s (9 atoms, 336 k-points) and 30 s (18 atoms, 144 k-points) on 16 vCPUs (AMD EPYC).", "r²SCAN single point, 3 runs (9 atoms, spin-polarised, light settings): from 20 s (448 k-points) to 23 s (8×8×8 k-mesh) on 4 vCPUs (AMD EPYC), summing to 65 s.", "r²SCAN single point, 6 runs (spin-polarised): from 11 s (18 atoms, 243 k-points, light settings) to 27 s (18 atoms, 360 k-points) on 16 vCPUs (AMD EPYC), summing to 1.8 min.", "r²SCAN single point with band energies (18 atoms, 360 k-points, bands at 222 k-points, spin-polarised): 74 s on 16 vCPUs (AMD EPYC).", "r²SCAN single point with density of states (18 atoms, 81 k-points, 648-point k-mesh for the density of states, spin-polarised): 36 s on 16 vCPUs (AMD EPYC).", "r²SCAN+SOC single point with density of states (18 atoms, 81 k-points, 648-point k-mesh for the density of states): 2.1 min on 16 vCPUs (AMD EPYC).", "Together these used 1.9 vCPU-hours."]}}